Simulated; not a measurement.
{"formula": "NbCoAs", "space_group": "Pnma", "property": "dilute substitutional solute", "of": {"solute": "Mn"}, "method": {"name": "r²SCAN supercell, relaxed in a fixed cell and corrected for its strain", "program": "dft", "known_error": "In pure non-magnetic metals, plain r²SCAN missed 22 measured heats of solution by 0.13 eV on average and up to 0.5, 32 changes of volume by 0.6 Å³ and up to 3.8, with transition metals' the worst, and 18 bindings with a vacancy by 0.07 eV and up to 0.2, and all three heats at saturation were 0.3 to 0.7 eV too high; no compound was checked; no magnet was checked in this functional."}, "notes": ["One atom of Mn took the place of one of Nb or Co or As in a ferromagnetic supercell of 48 atoms that repeats every 9.5 Å, and the atoms were relaxed in the fixed cell. Each of three unlike sites was calculated.", "The remaining notes are on the crystal's structure and ground state.", "r²SCAN puts the magnetic metals Cr, Fe and Co too low in energy beside many of their compounds, so one that has been made can seem unstable, most of all where that element is among its competing phases.", "r²SCAN can give a metal moments that are too large, or that the real one lacks, and can choose the wrong order."], "structure": {"cell": {"a": 6.302, "b": 3.715, "c": 7.139}, "sites": [["Nb", "4c", 0.02, 0.25, 0.1712], ["Co", "4c", 0.1462, 0.25, 0.5659], ["As", "4c", 0.28, 0.25, 0.8793]], "relaxed_in": "r²SCAN", "starting_structure": "a calculated one from the Materials Project"}, "values": {"replaces": "Nb", "heat_of_solution_from_its_element_eV": -0.47, "chemical_potential_of_the_replaced_atom_for_that_heat_from_its_element_eV": -1.17, "heat_of_solution_at_saturation_eV": 0.11, "change_of_volume_Å3_per_solute_atom": -2.0, "solute_moment_μB": 3.8}, "ground_state": {"method": "r²SCAN", "program": "dft", "energy_above_hull_meV_per_atom": 32, "magnetic_order": "ferromagnetic"}, "notes_on_the_results": {"notes": ["Its heat of solution on Nb is −0.47 eV, counted from antiferromagnetic δ-Mn (space group Im-3m, lower in r²SCAN than its usual form), so dissolving it gives off heat. By these energies the host lies above a mixture of other phases, and so can't grow in equilibrium. The conditions that those would set stand in for its growth, and of them the one that favours the solute most is taken, with a chemical potential, counted from the element at 0 K, of −1.17 eV for Nb, in equilibrium with elemental Co, solid NbAs from the Materials Project and solid CoAs₂ from the Materials Project. The heat would be 0.31 eV on Co and 0.43 eV on As, in the growth that favours each. So those differences needn't be site preferences. The Mn prefers the site of Nb to that of Co by 0.78 eV where the host is grown poorest in Nb or Co, and the site of Co to that of Nb by 0.06 eV where it is poorest in As. At saturation the heat on Nb is 0.11 eV, with chemical potentials, counted from the elements at 0 K, of −0.45 eV for Mn and −1.04 eV for Nb, in equilibrium with elemental Co, solid NbAs from the Materials Project and solid MnCoAs (structure by analogy). That heat depends on how stable solid MnCoAs really is, for which only a predicted structure was used. The higher the heat at saturation, the less dissolves. The host lies 32 meV per atom above its competing phases of other formulas, and is taken as level with them for the chemical potentials, which is a convention: setting them by the host and some of those phases could move a heat by many times that much.", "With the Mn on Nb, relaxing moves the nearest atoms: 5 As by 0.04 Å inwards on average; 6 Co by 0.01 Å inwards on average; 2 Nb by 0.03 Å outwards. The Mn ends 0.05 Å off the site, and as nearest neighbours has 5 As at 2.64 Å, 6 Co at 2.80 to 2.93 Å and 2 Nb at 3.15 Å. By the cell's stress and the host's bulk modulus, each atom of Mn would shrink the crystal by 2.0 Å³, or 14% of a mean atom's volume. The Mn has a moment of 3.77 μB, along the host's. It changes the crystal's net moment by +2.72 μB.", "On Co the Mn would change the volume by +2.2 Å³, has a moment of 2.56 μB against the host's, and has 4 As at 2.39 to 2.45 Å, 2 Co at 2.75 Å and 2 Nb at 2.83 Å. On As it would change the volume by +0.5 Å³, has a moment of 2.88 μB along the host's, and has 4 Co at 2.36 to 2.41 Å and 5 Nb at 2.61 to 2.65 Å.", "No site between the atoms was calculated. Each cell was relaxed again after the Mn had been pushed 0.3 Å off its place, so that no symmetry could hold it. That gained no more than 0.02 eV. A lower form may still have been missed. Zero-point motion and the entropy of vibrations are left out."]}, "run_times": {"this_property": ["Choice of a supercell: 2 s on 16 vCPUs (AMD EPYC).", "r²SCAN single point, 12 runs (spin-polarised): from 16 s (12 atoms, 864 k-points) to 9.6 min (48 atoms, 6×6×6 k-mesh) on 16 vCPUs, summing to 24 min.", "r²SCAN relaxation in a fixed cell, 9 runs (48 atoms, 3×3×3 k-mesh, spin-polarised): from 44 s (4 steps) to 5.1 min (6 steps) on 16 vCPUs, summing to 21 min.", "Together these used 12 vCPU-hours.", "Its runs, timed or not, include those on the perfect crystal, but not any shared ones behind its elements' energies and its competing phases."]}}